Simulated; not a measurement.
{"formula": "LaZn2AlSi", "space_group": "Imm2", "property": "relaxed structure and formation energy", "method": {"name": "r²SCAN", "program": "dft", "known_error": "On alloys and other crystals with few anions or none in our tests, it missed measured formation enthalpies by 0.05 eV per atom and volumes by 1.5% on average. Its competing phases and elements may have used one too. Put on one zero, their energies agreed within 0.13 meV per atom in nine of ten, but about one magnetic run in fifty ended in another state."}, "notes": ["A learned potential took the relaxation's first steps, and DFT finished it. No distortion of lower symmetry was looked for, except any that an order of spins or orbitals brings, so the crystal may be unstable against one.", "The hull is built from a list of measured and predicted phases of these elements, in the same method. Most of those were relaxed by a learned potential and then loosely by DFT, which in a few left the potential's cell as it was.", "The states at the Fermi level are averaged over about 0.1 eV.", "A label such as Zn1 counts that element's sites, in the structure's order.", "The formation energy is relative to double hcp La, hcp Zn, fcc Al and diamond Si.", "Our list of phases has no other structure of this formula, so none was compared."], "structure": {"cell": {"a": 4.239, "b": 4.236, "c": 10.611}, "sites": [["La", "2a", 0, 0, 0], ["Zn", "2a", 0, 0, 0.3779], ["Zn", "2b", 0, 0.5, 0.2476], ["Al", "2b", 0, 0.5, 0.7472], ["Si", "2a", 0, 0, 0.6065]], "relaxed_in": "r²SCAN", "before_relaxation": {"source": "a calculated one from the Alexandria database", "space_group": "Imm2", "cell": {"a": 4.243, "b": 4.256, "c": 10.706}, "sites": [["La", "2a", 0, 0, 0], ["Zn", "2a", 0, 0, 0.3775], ["Zn", "2b", 0, 0.5, 0.2463], ["Al", "2b", 0, 0.5, 0.745], ["Si", "2a", 0, 0, 0.6047]]}}, "values": {"formation_energy_eV_per_atom": -0.5, "energy_above_hull_meV_per_atom": 3, "cohesive_energy_eV_per_atom": 3.53, "band_gap_eV": 0.0, "states_at_fermi_level_per_eV_per_atom": 0.24, "unenhanced_sommerfeld_coefficient_mJ_per_K2_per_mol_of_atoms": 0.57, "density_g_per_cm3": 5.66, "volume_Å3_per_atom": 19.05, "magnetic_order": "none", "dimensions_of_bonding": 3, "is_polar": true, "nearest_neighbours_Å": {"Zn–Si": 2.43, "Zn–Al": 2.53, "Zn–Zn": 2.53, "La–Si": 3.2}, "neighbours": {"La": "4 Si at 3.20 Å, 8 Zn (4 at 3.26, 2 at 3.38 and 2 at 3.42 Å) and 4 Al (2 at 3.37 and 2 at 3.42 Å)", "Zn1": "1 Si at 2.43 Å, 2 Zn at 2.53 Å, 2 Al at 2.53 Å and 4 La at 3.26 Å", "Zn2": "2 Zn at 2.53 Å, 2 Si at 2.60 Å, 4 Al at 3.00 Å and 4 La (2 at 3.38 and 2 at 3.42 Å) [distorted cuboctahedron]", "Al": "6 Zn (2 at 2.53 and 4 at 3.00 Å), 2 Si at 2.59 Å and 4 La (2 at 3.37 and 2 at 3.42 Å) [distorted cuboctahedron]", "Si": "3 Zn (1 at 2.43 and 2 at 2.60 Å), 2 Al at 2.59 Å and 4 La at 3.20 Å"}, "lowest_mixture_of_other_formulas": [{"formula": "La2Zn6Si3", "space_group": "P-62m", "share_of_atoms": 0.44, "formation_energy_eV_per_atom": -0.476, "structure_is_by_analogy": true}, {"formula": "LaZn2Al2", "space_group": "I4/mmm", "share_of_atoms": 0.367, "formation_energy_eV_per_atom": -0.507, "structure_is_from": "the Materials Project"}, {"formula": "LaAl2Si2", "space_group": "P-3m1", "share_of_atoms": 0.133, "formation_energy_eV_per_atom": -0.459, "structure_is_from": "the Materials Project"}, {"formula": "La3Zn2Si4", "space_group": "C2/m", "share_of_atoms": 0.06, "formation_energy_eV_per_atom": -0.773, "structure_is_from": "Alexandria"}], "energy_above_that_mixture_meV_per_atom": 3}, "notes_on_the_results": {"notes": ["The relaxed crystal is itself among the listed phases, one from Alexandria.", "No lower state came from starting with parallel or opposed spins.", "Its electrons could fill whole bands, but these overlap the next by at least 0.77 eV."]}, "run_times": {"relaxation_and_ground_state": ["The learned potential PET-MAD, first guess at the structure, which DFT may not use (5 atoms): 14 s on 4 vCPUs (AMD EPYC).", "r²SCAN single point, 10 runs: from 7 s (5 atoms, 392 k-points, light settings) to 19 s (10 atoms, 196 k-points, spin-polarised, light settings) on 4 vCPUs (AMD EPYC), summing to 1.9 min.", "r²SCAN single point, 3 runs (10 atoms, spin-polarised, light settings): from 11 s to 12 s (both of those: 240 k-points) on 16 vCPUs (AMD EPYC), summing to 35 s.", "r²SCAN relaxation (5 atoms, 392 k-points, 6 steps): 15 s on 4 vCPUs (AMD EPYC).", "r²SCAN single point with band energies, 3 runs (5 atoms, 480 k-points): from 10 s (bands at 29 k-points) to 21 s (bands at 331 k-points) on 4 vCPUs (AMD EPYC), summing to 46 s.", "r²SCAN single point with band energies (5 atoms, 480 k-points, bands at 1,340 k-points): 20 s on 16 vCPUs (AMD EPYC).", "Together these used 27 vCPU-minutes."]}}